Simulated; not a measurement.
{"formula": "Sc6GeSe5", "space_group": "C2/m", "property": "optical response and colour of a metal", "method": {"name": "r²SCAN", "program": "dft", "known_error": "In our tests on 21 metals, its reflectance near 633 nm missed the measured one by 4 percentage points in the median, but by 19 to 28 in copper, TiN and AuAl₂, and in an earlier test by 38 in VN."}, "notes": ["The spectrum is that of independent particles, without local fields or spin–orbit coupling. The free electrons' damping isn't calculated, but taken as 0.1 eV. The transitions between bands are smeared by 0.1 eV, and their lifetimes, which would smooth peaks and dips, are left out.", "A reflectance is a flat surface's at normal incidence, and the colour is that of its mirror reflection in daylight. They and ε are means over polarisations. The film is free-standing and has that mean ε, and the sunlight is AM1.5G. The sphere is far smaller than the wavelength, and a value for a range is a mean over photon energy. The dip is the lowest clear local minimum from 390 to 750 nm, and its place is only rough.", "The lowest plasmon is taken as the first energy at which ε₁ rises through zero with an ε₂ under 2, or under 5 if that zero is sharp. The strongest peak of energy loss can lie far higher. Over 8 eV ε₁ often grazes zero, so the plasmon can be many eV wide, and another zero could have counted. Its energy hasn't been tested against measurement."], "structure": {"cell": {"a": 6.708, "b": 11.624, "c": 6.71, "beta": 109.44}, "sites": [["Sc", "4i", 0.2393, 0, 0.7583], ["Sc", "8j", 0.2404, 0.1602, 0.2417], ["Ge", "2a", 0, 0, 0], ["Se", "2d", 0, 0.5, 0.5], ["Se", "4g", 0, 0.3338, 0], ["Se", "4h", 0, 0.1699, 0.5]], "relaxed_in": "r²SCAN", "starting_structure": "a calculated one from the Alexandria database"}, "values": {"unscreened_plasma_energy_of_free_electrons_eV": 4.1, "least_unscreened_plasma_energy_over_polarisations_eV": 3.83, "polarisation_of_plasmon_and_onset": "in the direction in which the crystal conducts best", "lowest_plasmon_eV": 18.27, "interband_onset_eV": null, "reflectance_percent": {"450 nm": 29, "550 nm": 27, "633 nm": 19, "650 nm": 19}, "permittivity_at_633_nm": {"ε1": 3.6, "ε2": 3.8}, "dip_in_reflectance": {"wavelength_nm": 690, "reflectance_percent": 18}, "interband_ε2": {"0.5 eV": 38, "0.75 eV": 9.0, "1 eV": 3.9, "1.25 eV": 2.6, "1.5 eV": 2.4, "2 eV": 3.7, "3 eV": 6.5, "5 eV": 7.9}, "colour_CIELAB": {"L*": 58, "a*": -8, "b*": -5, "C*": 9}, "sunlight_absorbed_by_an_opaque_piece_percent": 53, "daylight_through_a_10_nm_film_percent": 56, "width_of_hyperbolic_range_eV": 0.0, "absorption_of_a_small_sphere_in_water_um2_per_um3": {"400 to 700 nm": 16, "700 to 1350 nm": 21}, "mean_interband_ε2_from_800_to_2500_nm": 7.6}, "ground_state": {"method": "r²SCAN", "program": "dft", "energy_above_hull_meV_per_atom": 0, "magnetic_order": "none"}, "notes_on_the_results": {"notes": ["The free electrons' plasma energy is 4.10 eV (4.3 at 52° from c, 4.1 along b and 3.8 at 33° from a). The plasmon is given for light polarised in the direction in which the crystal conducts best. That polarisation's ε₁ first rises through zero at 1.61 eV, but with an ε₂ of 3.2 that is too damped to count as a plasmon. With such a loss a zero counts only if its width is under a fifth of its energy, and this one's width is 0.44 eV. The lowest zero that is sharp, or has little loss, is the plasmon at 18.27 eV.", "Up to 8 eV, the mean ε₂ of the transitions between bands has local peaks of 6.8 at 2.7 eV and 8.1 at 5.7 eV. For light polarised in the direction in which the crystal conducts best, the ε₂ of the transitions between bands is already over 1 at 0.3 eV, the lowest energy that is looked at, so no onset is given. A clear window, in which it stays under 1 just above the plasmon, is looked for only where the plasmon lies under 5 eV.", "Between 0.5 and 5 eV, a small sphere of it in water absorbs with its most prominent peak at 1.45 eV, where its cross-section for each volume is 52 μm² per μm³ and ε is −3.2 + 2.8i for the polarisation that absorbs most. The sphere's plasmon needs ε₁ near −3.5 and a small ε₂.", "From 7.57 eV to 7.72 eV, ε₁ is negative for one polarisation and positive for another. But to count as hyperbolic it has to be larger in size than ε₂ in both, and no such range is 0.05 eV wide. Within that stretch it comes nearest at 7.67 eV, where ε is −0.18 + 6.7i at 23° from c and 0.19 + 7.0i at 42° from a."]}, "run_times": {"this_property": ["r²SCAN single point with independent-particle optics (12 atoms, 294 k-points, 101 empty bands): 77 min on 16 vCPUs (AMD EPYC)."]}}